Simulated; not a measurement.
{"formula": "Cu2Ru3O8", "space_group": "C2/m", "property": "surface energy and work function", "of": {"face": "(4 2 -1)", "termination": "Cu, with Ru3O8 at 0.34 Å beneath it as cut"}, "method": {"name": "r²SCAN on a slab", "program": "dft", "known_error": "In our r²SCAN tests on four faces of Fe and Ni, work functions were 0.25 to 1.0 eV too low, and Fe's mean surface energy matched measurement; other magnets' are untested."}, "notes": ["The surface stress is rough: in our test on one face of a metal, it went from 0.8 to 1.9 N/m with the mesh and the thickness.", "The moments are sizes, for each element's outermost atoms, however deep those lie. Each is within a sphere whose radius is about 0.4 of its atom's shortest bond, so a change in that bond at the face changes the value by that alone.", "The cut breaks 7.6 Cu–O (1.96 to 2.06 Å), 7.6 Ru–O (1.91 to 2.02 Å) and 1.3 Ru–Ru (2.44 Å) bonds per nm², for the two new faces together.", "The slab is bare and stoichiometric. A learned potential (PET-OMat) chose its cut and starting positions, from which r²SCAN relaxed it. A reconstruction may have been missed, and no other thickness was tried.", "The remaining notes are on the crystal's structure and ground state.", "r²SCAN binds monovalent Cu in oxides too weakly against divalent Cu and the metal, by about 0.1 eV for each Cu atom in our test against measurement. So it makes Cu₂O unstable against CuO and Cu, though the real one is stable.", "Without a U, r²SCAN can turn an insulating oxide or halide with moments into a metal.", "r²SCAN can give a metal moments that are too large, or that the real one lacks, and can choose the wrong order."], "caution": "Some of these results are doubtful; see the notes after them.", "structure": {"cell": {"a": 9.773, "b": 5.572, "c": 5.264, "beta": 101}, "sites": [["Cu", "4i", 0.2814, 0, 0.9325], ["Ru", "2a", 0, 0, 0], ["Ru", "4h", 0, 0.2812, 0.5], ["O", "4i", 0.0968, 0, 0.3697], ["O", "4i", 0.3734, 0, 0.6202], ["O", "8j", 0.1186, 0.2421, 0.857]], "relaxed_in": "r²SCAN", "starting_structure": "a calculated one from the Open Quantum Materials Database", "slab": {"atoms": 78, "thickness_A": 10.7, "surface_cell": {"a": 7.03, "b": 11.61, "gamma": 104.1}}}, "values": {"surface_energy_J_per_m2": 1.1, "work_function_eV": 5.22, "tensile_surface_stress_averaged_over_directions_N_per_m": 1.5, "outer_atoms_move_out_from_slab_middle_A": {"Cu": -0.16}, "moment_within_spheres_of_topmost_atoms_μB": {"Cu": 0.02, "Ru": 0.65}, "their_moment_within_spheres_in_the_crystal_μB": {"Cu": 0.48, "Ru": 0.41}}, "ground_state": {"method": "r²SCAN", "program": "dft", "energy_above_hull_meV_per_atom": 109, "magnetic_order": "antiferromagnetic"}, "notes_on_the_results": {"notes": ["Those differ slightly, which adds to the error of any difference between the runs, and can by itself fail a check.", "The slab was started in the crystal's magnetic order, and no other was tried, but the spins of some Cu atoms near a face turned over.", "The slab has a gap of 0.11 eV, at whose middle the Fermi level is taken.", "The remaining notes are on the crystal's structure and ground state.", "In its magnetic order, a distortion strains the crystal by up to 1.4% and shifts atoms by up to 0.04 Å, which is averaged out in the structure that is given.", "The ground state leaves out spin–orbit coupling, which is strong on Ru, and can change or remove the moments, and with them the order and any gap."]}, "run_times": {"this_property": ["The learned potential PET-OMat, first guess at the structure, which DFT may not use (26 atoms): 8 s on 4 vCPUs (AMD EPYC).", "The learned potential PET-OMat, screening and relaxations of candidate slabs, 5 runs: from 16 s (at most 96 atoms) to 5.0 min (at most 135 atoms, 5 faces) on 16 vCPUs, summing to 14 min.", "r²SCAN relaxation in a fixed cell, 2 runs (spin-polarised, cell with vacuum, 8 steps): 7.1 min (78 atoms, 28 k-points) and 8.8 min (104 atoms, 16 k-points) on 16 vCPUs (AMD EPYC).", "r²SCAN single point, 6 runs (spin-polarised): from 97 s (26 atoms, 864 k-points) to 10 min (78 atoms, 40 k-points, cell with vacuum) on 16 vCPUs (AMD EPYC), summing to 33 min.", "r²SCAN single point with band energies, 3 runs (spin-polarised, cell with vacuum): from 8.4 min (78 atoms, 60 k-points, bands at 22 k-points) to 10 min (78 atoms, 40 k-points, bands at 17 k-points) on 16 vCPUs (AMD EPYC), summing to 29 min.", "r²SCAN relaxation in a fixed cell (78 atoms, 24 k-points, spin-polarised, cell with vacuum, 12 steps): 3.3 h on 16 vCPUs (AMD EPYC).", "Together these used 78 vCPU-hours.", "These runs were for 3 cuts of its faces together."]}}